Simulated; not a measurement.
{"formula": "K3Tb(PO4)2", "space_group": "P2_1/m", "property": "band gap", "method": {"name": "HSE06, without phonons or spin–orbit coupling", "program": "our DFT code"}, "notes": ["HSE06's band edges were sought on its k-mesh, at points where the ground state's bands lie at or near their edges, and where its own levels pointed to a narrower gap. So a place that symmetry doesn't fix is usually taken from those bands, and is only rough.", "Real 4f levels can lie within the gap, and absorb light below it.", "Coordinates of k are in the reciprocal axes of the conventional cell.", "The remaining notes are on the crystal's structure and ground state.", "Tb is calculated as trivalent, with its 4f electrons held in the core, so their moment and levels are left out. Its PAW file is pslibrary's, regenerated with an added f projector that was set by agreement with VASP."], "structure": {"cell": {"a": 7.377, "b": 5.62, "c": 9.381, "beta": 90.78}, "sites": [["K", "2e", 0.0052, 0.25, 0.1906], ["K", "2e", 0.2983, 0.25, 0.9185], ["K", "2e", 0.8649, 0.25, 0.5898], ["Tb", "2e", 0.5064, 0.25, 0.2899], ["P", "2e", 0.3133, 0.25, 0.5732], ["P", "2e", 0.73, 0.25, 0.9108], ["O", "2e", 0.2177, 0.25, 0.4252], ["O", "2e", 0.5175, 0.25, 0.5431], ["O", "2e", 0.6723, 0.25, 0.0687], ["O", "2e", 0.9359, 0.25, 0.8978], ["O", "4f", 0.2602, 0.026, 0.6587], ["O", "4f", 0.3489, 0.5262, 0.1641]], "relaxed_in": "r²SCAN", "starting_structure": "a measured one from the Crystallography Open Database"}, "values": {"band_gap_eV": 6.98, "gap_type": "indirect", "valence_top_at": "near k = (0, 0.44, 0.5)", "conduction_bottom_at": "Γ", "least_direct_gap_eV": 7.05, "least_direct_gap_at": "Γ"}, "ground_state": {"method": "r²SCAN", "program": "our DFT code", "energy_above_hull_meV_per_atom": 0, "band_gap_eV": 5.92, "magnetic_order_without_4f_moments": "none"}, "notes_on_the_results": {"notes": ["The remaining notes are on the crystal's structure and ground state.", "Tb's filled 4f level can really lie above the anions' bands, and narrow the gap greatly. Tb₂O₃'s measured optical gap is 3.8 eV (quoted by Gillen et al., arXiv:1208.0503), while in our test HSE06 gave 5.1 with Tb's 4f shell frozen."], "on_the_method": {"known_error": "In our tests on 19 crystals other than halides to which it gave over 6 eV, HSE06 missed the measured gap, mostly an edge of absorption, by 0.65 eV on average, and was usually too narrow."}}, "run_times": {"this_property": ["Our DFT code, HSE06 single point with band energies (28 atoms, 18 k-points, bands at 9 k-points): 3.9 min on 16 vCPUs (AMD EPYC)."]}}